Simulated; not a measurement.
{"formula": "LiMoS2", "space_group": "P-1", "property": "effective masses", "method": {"name": "r²SCAN without spin–orbit coupling or phonons, as the bare bands' conductivity masses, averaged over each edge's carriers at 300 K", "program": "The DFT code and BoltzTraP2 26.3.1", "known_error": "We have no test on bands as narrow as its holes', whose masses depend strongly on the functional, and whose real carriers often hop as small polarons, while in our tests the electrons' masses of 12 semiconductors were 8% off HSE06's."}, "notes": ["A carrier's mass is the harmonic mean over directions.", "The distance to the next band is the least at one k-point, among the states within 0.1 eV of the edge.", "Coordinates of k are in the reciprocal axes of the conventional cell.", "The remaining notes are on the crystal's structure and ground state.", "The gap in r²SCAN is typically 20 to 30% too narrow, by our tests."], "values": {"electron_mass_mₑ": 1.2, "electron_masses_by_direction_mₑ": {"at 4° from [1−1−1]": 0.61, "at 16° from [11−1]": 1.6, "at 18° from [1−11]": 4.5}, "electron_density_of_states_mass_mₑ": 3.0, "effective_density_of_conduction_states_at_300_K_per_cm3": 1.3e+20, "conduction_bottom_at": "near k = (0.42, 0.54, 0.39)", "distance_to_the_next_conduction_band_eV": 0.12, "hole_mass_mₑ": 5.0, "hole_masses_by_direction_mₑ": {"at 12° from b": 2.5, "at 14° from the normal to the ab plane": 5.6, "at 7° from the normal to the bc plane": 38}, "hole_density_of_states_mass_mₑ": 9.4, "effective_density_of_valence_states_at_300_K_per_cm3": 7.2e+20, "valence_top_at": "zone-boundary point k = (0.5, 0, 0)", "distance_to_the_next_valence_band_eV": 0.11}, "structure": {"cell": {"a": 6.261, "b": 6.646, "c": 6.774, "alpha": 61.05, "beta": 89.86, "gamma": 89.76}, "sites": [["Li", "2i", 0.0093, 0.4816, 0.2904], ["Li", "2i", 0.0209, 0.9903, 0.2596], ["Mo", "2i", 0.4965, 0.942, 0.808], ["Mo", "2i", 0.4999, 0.508, 0.7911], ["S", "2i", 0.2272, 0.6558, 0.931], ["S", "2i", 0.2545, 0.1817, 0.8958], ["S", "2i", 0.2804, 0.1535, 0.4294], ["S", "2i", 0.3, 0.678, 0.4091]], "relaxed_in": "r²SCAN", "starting_structure": "a calculated one from the Materials Project"}, "ground_state": {"method": "r²SCAN", "program": "dft", "energy_above_hull_meV_per_atom": 12, "magnetic_order": "none"}, "run_times": {"this_property": ["r²SCAN single point with band energies, 5 runs (16 atoms, 48 k-points): from 10 s (bands at 122 k-points) to 20 s (bands at 265 k-points) on 16 vCPUs, summing to 71 s.", "r²SCAN single point with band energies (16 atoms, 48 k-points, bands at 2 k-points): 9 s on 4 vCPUs (AMD EPYC).", "BoltzTraP2, band interpolation and Boltzmann transport (16 atoms, 6 bands, 646 irreducible k-points): 12 s on 4 vCPUs (AMD EPYC).", "Together these used 20 vCPU-minutes."]}}